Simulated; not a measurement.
{"formula": "SnS2", "space_group": "P-3m1", "property": "barrier to an ion's migration", "of": {"ion": "S", "charge": -2, "mechanism": "vacancy", "path": "the easiest that leads in all three directions"}, "method": {"name": "r²SCAN+rVV10 in a supercell, on paths from nudged elastic bands in the learned potential PET-OMat", "program": "The DFT code, with UPET 0.3.1 and ASE 3.30 for the paths", "known_error": "For doubly charged ions in crystals without moments we have compared only four barriers with measurements, which plain r²SCAN missed by 0.1 to 0.3 eV, three of them too low."}, "notes": ["The barrier is the least energy, above the lowest form of one isolated vacancy, at which the hops that were found join into one network in three directions. The energy to make the vacancy, its binding to other defects, and zero-point motion are left out.", "The potential's own values come from structures that the learned potential PET-OMat relaxed and DFT didn't. The potential was trained on PBE, and has no notion of charge.", "Within one search, any second potential only recalculates the energies, with no atom moved, and its figures aren't given here.", "The search follows a limited number of forms and hops, and can miss a lower path.", "Fixed settings of the search for hops, unless a run says otherwise: BFGS relaxes the defect's forms to 0.015 eV/Å or for 150 steps, whichever comes first. A band starts with 5 to 9 images between its ends, and has springs of 1 eV/Å² and the improved tangent. FIRE moves it to 0.3 eV/Å or for 25 steps, and then, with its top image climbing and looser limits for the others, to 0.04 eV/Å or for 80 steps. A band that passes a resting place is split there. A top image that hasn't settled is then moved on its own, by BFGS. A hop is given up if its ends relax to other places, if over 0.12 eV/Å is left on its top image, or if an atom jumps over 2.2 Å between images. In a larger cell BFGS relaxes each form and saddle to 0.01 eV/Å or for 110 steps, with a saddle kept from moving along its band. Any band still running 120 minutes into the search is stopped, and so is any relaxation at 180 minutes.", "Fixed settings of DFT's correction of a hop: it takes up to 10 quasi-Newton steps, which start from the potential's force constants and move no atom over 0.2 Å. They end once the next is predicted to change the energy by under 0.02 eV, or 0.06 after the last that is allowed, and that change is added. A saddle whose first forces reach 0.15 eV/Å (rms) is also tested by a step off it.", "The values leave out spin–orbit coupling.", "The remaining notes are on the crystal's structure and ground state.", "The gap in r²SCAN+rVV10 is typically 20 to 30% too narrow, by our tests."], "caution": "Some of these results are doubtful; see the notes after them.", "structure": {"cell": {"a": 3.661, "c": 5.965}, "sites": [["Sn", "1a", 0, 0, 0], ["S", "2d", "1/3", "2/3", 0.2455]], "relaxed_in": "r²SCAN+rVV10", "starting_structure": "a calculated one from the Materials Project"}, "values": {"barrier_in_all_three_directions_eV": 2.11, "hops_calculated_in_DFT": [{"between": "two S sites", "length_Å": 3.61, "saddle_above_the_lowest_form_eV": 1.35}, {"between": "two S sites", "length_Å": 3.7, "saddle_above_the_lowest_form_eV": 2.11}], "neighbours_of_the_moving_ion": {"at_the_limiting_saddle": "2 Sn at 2.53 to 2.83 Å and 4 S at 3.18 to 3.54 Å", "nearest_other_atom_there": "Sn at 3.58 Å", "nearest_Sn_there_had_they_not_moved": "3.11 to 3.60 Å", "nearest_Sn_when_it_is_on_its_lattice_site": "3 at 2.57 Å"}, "by_the_learned_potential_alone": {"barrier_in_all_three_directions_without_size_correction_eV": 2.18, "energies_along_the_limiting_hop_without_size_correction_eV": [0.0, 0.09, 0.28, 0.11, 0.0, 0.17, 1.53, 2.18, 1.27, 0.19, 0.03], "limiting_hop_bows_by_Å": 0.3}}, "ground_state": {"method": "r²SCAN+rVV10", "program": "dft", "energy_above_hull_meV_per_atom": 0, "magnetic_order": "none"}, "notes_on_the_results": {"notes": ["The supercell has 54 atoms and repeats every 11.0 Å, with the crystal's lattice held. The vacancy is made by removing S²⁻, against a uniform background charge, so no polaron goes with it. PET-MAD was tried first, but didn't reach the saddle of a hop that might decide the barrier.", "The barrier isn't corrected for the strain between the defect and its periodic copies, which is often worth 0.1 eV. The potential's correction, from a cell of 324 atoms (19.0 Å), wasn't applied, since its energies, on structures that it relaxed and DFT didn't, shift there against each other by up to 0.46 eV, which is more than strain would explain, so the cell's size may matter more than usual. By a sum over point charges, the charge's interaction with its copies makes the barrier too high by about 0.4 eV divided by the static permittivity, which wasn't calculated.", "In the potential, and before any correction for the cell's size, the limiting hop has a resting place on the way, 2.18 eV below the saddle.", "On the potential's vacancy and saddle, r²SCAN+rVV10 found forces of 0.36 eV/Å (rms). Relaxing them in r²SCAN+rVV10 moved atoms by up to 0.88 Å. That took 6 steps for the vacancy and 7 steps for the saddle.", "The easiest path, which crosses the crystal in the ab plane, takes 1.28 eV with a size correction, by a calculation that rests partly on structures which only the potential PET-MAD relaxed."]}, "run_times": {"this_property": ["The learned potential PET-MAD, relaxations and nudged elastic bands for a vacancy's hops (53 atoms, at least 4 paths, minima and saddles relaxed again with 323 atoms): 11 min on 16 vCPUs (AMD EPYC).", "The learned potential PET-OMat, relaxations and nudged elastic bands for a vacancy's hops (53 atoms, at least 4 paths, minima and saddles relaxed again with 323 atoms): 5.2 min on 16 vCPUs (Intel Xeon).", "The learned potential PET-OMat, finite-difference Hessian to precondition DFT's steps, 3 runs (53 atoms): 20 s each on 4 vCPUs (AMD EPYC), summing to 60 s.", "r²SCAN+rVV10 single point, 20 runs (53 atoms, 1 k-point, charged cell): 52 s to 2.5 min each on 4 vCPUs, summing to 27 min.", "Together these used 6.2 vCPU-hours."]}}